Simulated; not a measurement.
{"formula": "CuSbF7", "space_group": "Imma", "property": "lattice thermal conductivity", "of": {"temperature_K": 600}, "method": {"name": "the phonons' Boltzmann equation with three-phonon, four-phonon and isotope scattering but none by spins, and wave-like tunnelling between branches, on forces from r²SCAN", "program": "The DFT code, phono3py 4.13 and FourPhonon 1.3, with our own scripts for the force constants", "known_error": "In our tests near 300 K, some in PBEsol, crystals that were too anharmonic for this method or had imaginary modes came out at 0.3 to 4 times the measured value."}, "notes": ["The crystal is taken as perfectly ordered, and any mixing of its elements on one kind of site, as in a solid solution, would usually lower the conductivity, and greatly if their masses differ widely.", "The forces are those of the antiferromagnetic state that was calculated, at 0 K. Heat that the spins carry is left out, and so is their scattering of phonons. That scattering would lower the lattice's part, above all where the spins are disordered. In our test at 300 K, MnF₂, MnO and MnTe, and NiO and Fe₂O₃ with a U, came out at 0.7 to 1.4 times their measured conductivities, but Cr₂O₃ at 3.4 times.", "An element's sites are numbered in the order in which the structure lists them.", "Wavevectors q are in the reciprocal axes of the conventional cell. After ≡ comes the shortest equivalent one.", "The values leave out spin–orbit coupling.", "The remaining notes are on the crystal's structure and ground state.", "r²SCAN can choose the wrong magnetic order, or give one to a crystal that really has none."], "caution": "Some of these results are doubtful; see the notes after them.", "structure": {"cell": {"a": 7.037, "b": 11.233, "c": 7.137}, "sites": [["Cu", "4c", 0.25, 0.25, 0.25], ["Sb", "4a", 0, 0, 0], ["F", "4e", 0, 0.25, 0.3262], ["F", "8h", 0, 0.0389, 0.7464], ["F", "16j", 0.1912, 0.1182, 0.0459]], "relaxed_in": "r²SCAN", "starting_structure": "a guess, made by putting other elements into another crystal's structure, and relaxing or resizing it with learned potentials"}, "values": {"conductivity_W_per_m_K": null}, "ground_state": {"method": "r²SCAN", "program": "dft", "energy_above_hull_meV_per_atom": 0, "magnetic_order": "antiferromagnetic"}, "notes_on_the_results": {"notes": ["The conductivity isn't settled, since at 600 K the calculated widths of its phonons are on average 32.7% of their frequencies, counting none as over 100%, and we trust this perturbation theory only up to 8%. Without four-phonon scattering, whose calculated rates are unsure once they are so high, the mean width would be 8.7%. The fitted force constants give no imaginary phonon.", "The solution itself came to 0.90 W/(m K), as a mean over directions. That and the figures below may be far off, and count as no values. In our tests, crystals that were too anharmonic mostly came out at 0.4 to 0.9 times their measured conductivities, but CuI at 4 times. The force constants were fitted to the forces in 78 randomly displaced supercells, with Born charges found by perturbation theory with PBEsol+U, on the crystal as relaxed in that, with a U of 7 eV on Cu.", "By direction, the solution came to 0.91 W/(m K) along a, 0.80 along b and 0.98 along c.", "The heat capacity is 2.49 MJ/(m³ K). In displacements as large as classical thermal motion's, the cubic forces are 25% of the harmonic ones. The strongest bonds set that figure, which says little of a loosely held atom. Over all the modes, most of which carry little heat, the phonons' widths are on average 32.7% of their frequencies, and would be 8.7% without four-phonon scattering. Four-phonon collisions make 47% of the scattering of those that carry the heat.", "Half of the heat is carried by phonons below 198 cm⁻¹, and nine tenths below 535, in a spectrum that reaches 722 and whose widest gap runs from 416 to 481. Half is carried by free paths of over 0.35 nm, in modes that hold 3.5% of the heat capacity. Half is carried by phonons that are faster than 1.6 km/s, and half by those that live longer than 0.15 ps. These medians follow whichever modes still carry the heat, so more scattering can raise them.", "By frequency, in steps of 100 cm⁻¹ from zero, the shares of the heat are 36, 14, 16, 18, 4 and 8%, with 4% above 600. By branch, counted from the lowest at each wavevector, the first 6 carry 13, 12, 7, 1, 0 and 0%, and the other 48 together 66%.", "These are the 8 modes with the largest shares of the heat on this mesh of 490 wavevectors, each with its number of equivalent wavevectors, its frequency, speed and lifetime, and their joint share: branch 3 at q = (1/7, 0, 0), ×2, 31 cm⁻¹, 4.0 km/s, 2.0 ps, 2.9%; branch 1 at q = (0, 0, 1/7), ×2, 10 cm⁻¹, 1.6 km/s, 7.3 ps, 1.6%; branch 3 at q = (1/7, 1/5, 0), ×4, 34 cm⁻¹, 3.2 km/s, 1.0 ps, 1.6%; branch 2 at q = (1/7, 1/5, 0), ×4, 21 cm⁻¹, 2.3 km/s, 2.0 ps, 1.6%; branch 1 at q = (1/7, 0, 1/7), ×4, 14 cm⁻¹, 1.6 km/s, 4.0 ps, 1.5%; branch 2 at q = (1/7, 1/5, 1/7), ×8, 24 cm⁻¹, 2.0 km/s, 1.3 ps, 1.4%; branch 1 at q = (0, 1/5, 0), ×2, 10 cm⁻¹, 1.6 km/s, 6.9 ps, 1.4%; branch 1 at q = (0, 1/5, 1/7), ×4, 9 cm⁻¹, 1.4 km/s, 4.2 ps, 1.3%. The modes nearest Γ also stand for the longer waves that the mesh misses, so their shares, and those of the lowest frequencies, depend on the mesh. The four-phonon rates are sampled at random, so the lifetime and share of a mode that is scattered mostly that way can be far off.", "It would be 31% higher without four-phonon scattering, the same with one isotope of each element, and 1% lower by relaxation times, which treat every collision as resisting the flow. Tunnelling between modes gives 86% of it, or 0.77 W/(m K), which is left out of the shares of the heat above. In grains of 100 nm, whose walls scatter every phonon, it is 0.90 W/(m K), or 100% as much. That includes 0.77 W/(m K) of tunnelling, which was calculated again with the walls' scattering added to the modes' widths. Of the heat in those grains, tunnelling aside, half is carried below 204 cm⁻¹ and nine tenths below 535, and the lowest three branches carry 32%. With tunnelling, the conductivity within such a grain is 0.91 W/(m K) along a, 0.80 along b and 0.98 along c. Tunnelling isn't calculated again for the mean values without four-phonon scattering and with one isotope of each element, but is held at 0.77 W/(m K).", "By the fitted force constants, the lowest optical mode at Γ is 48 cm⁻¹, with 100% of its kinetic energy on F (63% on F3 and 37% on F2); and the lowest mode of the waves that double the cell, at the zone-boundary point q = (0, 0, 1) ≡ (0, 1, 0), is 18 cm⁻¹, with 54% of its kinetic energy on Sb and 46% on F (30% on F3 and 16% on F2). Under 40 cm⁻¹ the fit can be off by tens of cm⁻¹, and can hide a weak instability. A mode can be low because its atoms are heavy, so these shares needn't show which atom is held most loosely.", "At 600 K its phonons are strongly damped. Heat then also shifts their frequencies, which is left out, and can change the value by a third or more.", "A separate calculation of its harmonic spectrum, by frozen waves, found no imaginary mode at its own wavevectors.", "The remaining notes are on the crystal's structure and ground state.", "Without a U, the gap in r²SCAN of a compound with moments on an open d shell can be several times too narrow."]}, "run_times": {"this_property": ["Drawing of randomly displaced supercells: 2 s on 4 vCPUs (AMD EPYC).", "r²SCAN single point, 82 runs (spin-polarised): from 17 s (54 atoms, 9 k-points) to 1.7 min (90 atoms, 12 k-points) on 16 vCPUs, summing to 49 min.", "PBEsol+U single point, 4 runs (18 atoms, spin-polarised): from 11 s (3×3×3 k-mesh, light settings) to 14 s (32 k-points) on 4 vCPUs (AMD EPYC), summing to 50 s.", "PBEsol+U single point (18 atoms, 144 k-points, spin-polarised): 14 s on 16 vCPUs (AMD EPYC).", "PBEsol+U search for the lowest filling of the orbitals, 2 runs (18 atoms, 2×2×2 k-mesh, spin-polarised, light settings): 10 to 19 s each on 4 vCPUs (AMD EPYC).", "PBEsol+U relaxation, 2 runs (18 atoms, 32 k-points, spin-polarised): 15 s (2 steps) and 24 s (8 steps) on 16 vCPUs.", "PBEsol+U single point with band energies, 2 runs (18 atoms, 144 k-points, spin-polarised): 21 s (bands at 44 k-points) and 26 s (bands at 79 k-points) on 16 vCPUs (AMD EPYC).", "PBEsol+U DFPT permittivity and Born charges with their ground state (18 atoms, 32 k-points, further k-points of its own for the field's response, spin-polarised): 36 s on 16 vCPUs (AMD EPYC).", "phono3py and FourPhonon, phonon Boltzmann transport with three-phonon scattering and randomly sampled four-phonon processes, after a fit of force constants to given forces (18 atoms, 490 three-phonon q-points): 5.0 min on 16 vCPUs (AMD EPYC).", "Together these used 15 vCPU-hours."]}}